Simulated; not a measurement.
{"formula": "CsMgCoH6", "space_group": "P312", "property": "refractive index and optical absorption", "method": {"name": "r²SCAN by independent particles, moved to HSE06's gap, without excitons, local fields, phonons or spin–orbit coupling", "program": "dft"}, "notes": ["The onsets share the error of HSE06's gap. In our tests on eight compounds of Cr, Fe, Co or Ni without moments, HSE06's gap was always wider than the measured one, by 0.5 to 2.3 eV, about as much as it lay above plain r²SCAN's.", "Coordinates of k are in the reciprocal axes of the conventional cell.", "The remaining notes are on the crystal's structure and ground state.", "The gap in r²SCAN is typically 20 to 30% too narrow, by our tests."], "caution": "Some of these results are doubtful; see the notes after them.", "structure": {"cell": {"a": 4.643, "c": 6.378}, "sites": [["Cs", "1a", 0, 0, 0], ["Mg", "1d", "1/3", "2/3", 0.5], ["Co", "1f", "2/3", "1/3", 0.5], ["H", "6l", 0.405, 0.0722, 0.6466]], "relaxed_in": "r²SCAN", "starting_structure": "a calculated one from the Alexandria database"}, "values": {"refractive_index_at_long_wavelengths": 1.77, "electronic_permittivity": 3.15, "refractive_index_at_589_nm": 1.81, "refractive_index_at_589_nm_by_polarisation": {"across c": 1.81, "along c": 1.8}, "birefringence_at_long_wavelengths": 0.006, "birefringence_at_589_nm": 0.009, "abbe_number": 29, "onset_of_direct_absorption_at_1_per_μm_eV": 4.31, "onset_above_band_gap_eV": 0.14, "onset_of_direct_absorption_at_10_per_μm_eV": 5.65, "direct_absorption_at_589_nm_per_μm": 0, "efficiency_of_an_ideal_solar_cell_0.5_μm_thick_by_direct_absorption_percent": 0.0}, "ground_state": {"method": "r²SCAN", "program": "dft", "energy_above_hull_meV_per_atom": 0, "magnetic_order": "none"}, "notes_on_the_results": {"notes": ["The shift to HSE06's gap, of 1.59 eV, is probably set by d or f levels. It would then be false for the other transitions, and this spectrum far from the real one.", "Every transition is moved up by 1.59 eV, which makes the least direct gap 4.23 eV, as in HSE06. The band gap in HSE06 is 4.17 eV, and without phonons nothing is absorbed between the two.", "The transition across r²SCAN's least direct gap, at a point near k = (0.67, −0.33, 0.1), is weak: its Kane energy 2|p|²/m is 0.03 eV, as a mean over polarisations (0.00 across c and 0.09 along c). The first transition at that point whose mean Kane energy is 1 eV or more lies 2.18 eV higher.", "The polarisations' onsets lie close together: their spread, from where one reaches 1 per μm to where all do, is 0.06 eV.", "Up to 11 eV, the mean ε₂, smoothed by 0.1 eV, has 6 peaks, of which the lowest in energy and the most prominent are 0.52 at 4.6 eV, 3.8 at 6.4 eV, 6.2 at 7.3 eV and 3.2 at 10.3 eV.", "If this gap lies between the filled and the empty d levels of Co, HSE06 may overstate it, since in pyrite it sets such levels over 1 eV farther apart than GW does (Zhang and Jiang, 2021, Front. Chem. 9, 747972). The onsets would then be too high, and the index too low."], "on_the_method": {"known_error": "In our test on pyrite, in which so large a shift was set by d levels, this method put the edge of absorption over 1 eV too high."}}, "run_times": {"this_property": ["HSE06 single point with band energies (9 atoms, 81 k-points, bands at 6 k-points): 12 s on 16 vCPUs (AMD EPYC).", "r²SCAN single point with independent-particle optics (9 atoms, 180 k-points, 53 bands, k·p interpolation between the k-points): 34 s on 4 vCPUs (Intel Xeon).", "r²SCAN single point with independent-particle optics (9 atoms, 180 k-points, 1 k-point for the optics, 20 empty bands): 13 s on 4 vCPUs (Intel Xeon).", "Together these used 6.3 vCPU-minutes."]}}